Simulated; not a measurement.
{"material": "amorphous Sc₀.₆Ge₀.₄O₁.₇ on 4H-SiC", "family": "amorphous insulators on GaN and silicon carbide", "design": {"channel": "4H-SiC", "host": "Sc", "guest": "Ge", "share": 0.4, "nitrogen": 0}, "what": "one periodic stack of amorphous Sc₀.₆Ge₀.₄O₁.₇ and 4H-SiC(0001), with two interfaces", "formula": "Sc24C120Ge16H24O80Si120", "method": "Quenched from the melt with the learned potential PET-MAD, and partly relaxed in r²SCAN with the channel's inner planes held. The barriers use this stack's line-up, HSE06 edges for the channel, and dielectric-dependent PBE0 edges for the vibrating glass. The channel is two mirrored halves, whose backs are capped with hydrogen and face each other across a gap.", "check_against_measurements": {"summary": "Barriers for holes were compared with 18 photoemission values from three groups, mostly of simple oxides on GaN. A change of insulator within one group's values was 0.63 eV off, against 1.03 eV for predicting no change, but among the metal oxides alone it was hardly better than predicting no change. Barriers for electrons failed the same check (1.6 eV off, no better than no change), and oxynitrides, the interface's own dipole and the other properties are unchecked.", "properties": {"barrier for holes": {"bar": "missed, with an error in a change of 0.63 eV, where 0.5 was allowed and predicting no change gives 1.03", "least_change_taken_as_resolved": "0.65 eV"}}, "failed": {"barrier for electrons": "an error in a change of 1.63 eV, against a bar of 0.50 and 1.60 for predicting no change"}}, "known_limit": "Against 12 measured cases on GaN and SiC, ten of this method's conduction edges were within about 0.8 eV, as often high as low. MgO's was about 3 eV too low, and that of an oxide of Al and Ti 1.5 eV too high. So a change in the barrier for electrons between insulators was no better than predicting none.", "caveats": ["By our own rule, a cell is partly crystallised if its cations' strongest Bragg peak is over half a perfect crystal's. Glassy ones have 0.15 to 0.4 of it, and some lie between.", "The hybrid's gaps of these glasses can miss those of real films by about 2 eV either way. Silica's is 9.9 eV against a measured 8.9 (Afanas'ev and Stesmans, 2000), and MgO's barriers on GaN are 2.3 eV for holes and 0.1 for electrons, against a measured 1.2 and 2.8 (Supardan and colleagues, 2019)."], "quench_ps": 13.8, "partly_crystallised": false, "strongest_bragg_peak_of_the_cations": 0.304, "barriers_ev": {"electrons": 0.743, "holes": 2.168}, "r2scan_gap_at_one_k_point_ev": 0.004, "largest_force_left_ev_angstrom": 0.271, "structure_from_learned_potential": {"lattice_angstrom": [[9.228, 5.328, 0.0], [-9.228, 5.328, 0.0], [0.0, 0.0, 45.671]], "sites_fractional": [["Si", 0.9964, 0.5054, 0.6009], ["Si", 0.1659, 0.8377, 0.5994], ["Si", 0.9978, 0.0032, 0.6021], ["Si", 0.1691, 0.343, 0.6017], ["Si", 0.3297, 0.6702, 0.6], ["Si", 0.3321, 0.1698, 0.6014], ["Si", 0.4999, 0.505, 0.5981], ["Si", 0.6652, 0.8353, 0.5996], ["Si", 0.5, 0.0088, 0.602], ["Si", 0.665, 0.3397, 0.6013], ["Si", 0.8299, 0.6728, 0.6004], ["Si", 0.8324, 0.1711, 0.6004], ["C", 0.1646, 0.6695, 0.5859], ["C", 0.3344, 0.0054, 0.5864], ["C", 0.1653, 0.1717, 0.5881], ["C", 0.333, 0.505, 0.5857], ["C", 0.4987, 0.8392, 0.5876], ["C", 0.4981, 0.3362, 0.5862], ["C", 0.6653, 0.6709, 0.5852], ["C", 0.8317, 0.0024, 0.5863], ["C", 0.6659, 0.1728, 0.587], ["C", 0.8301, 0.5051, 0.5864], ["C", 0.9975, 0.8374, 0.5865], ["C", 0.0008, 0.3385, 0.5871], ["Si", 0.166, 0.6668, 0.5451], ["Si", 0.334, 0.0013, 0.5454], ["Si", 0.1662, 0.1675, 0.546], ["Si", 0.3327, 0.5004, 0.5448], ["Si", 0.4997, 0.8349, 0.5456], ["Si", 0.4997, 0.3333, 0.5451], ["Si", 0.6668, 0.6674, 0.5445], ["Si", 0.8333, 0.0003, 0.5453], ["Si", 0.6662, 0.1678, 0.5456], ["Si", 0.8327, 0.5008, 0.5454], ["Si", 0.9992, 0.834, 0.5454], ["Si", 0.0004, 0.3342, 0.5457], ["C", 0.1667, 0.5, 0.5312], ["C", 0.3333, 0.8333, 0.5312], ["C", 0.1667, 1.0, 0.5312], ["C", 0.3333, 0.3333, 0.5312], ["C", 0.5, 0.6667, 0.5312], ["C", 0.5, 0.1667, 0.5312], ["C", 0.6667, 0.5, 0.5312], ["C", 0.8333, 0.8333, 0.5312], ["C", 0.6667, 1.0, 0.5312], ["C", 0.8333, 0.3333, 0.5312], ["C", 0.0, 0.6667, 0.5312], ["C", 0.0, 0.1667, 0.5312], ["Si", 0.1667, 0.5, 0.4898], ["Si", 0.3333, 0.8333, 0.4898], ["Si", 0.1667, 1.0, 0.4898], ["Si", 0.3333, 0.3333, 0.4898], ["Si", 0.5, 0.6667, 0.4898], ["Si", 0.5, 0.1667, 0.4898], ["Si", 0.6667, 0.5, 0.4898], ["Si", 0.8333, 0.8333, 0.4898], ["Si", 0.6667, 1.0, 0.4898], ["Si", 0.8333, 0.3333, 0.4898], ["Si", 0.0, 0.6667, 0.4898], ["Si", 0.0, 0.1667, 0.4898], ["C", 0.1667, 0.6667, 0.476], ["C", 0.3333, 0.0, 0.476], ["C", 0.1667, 0.1667, 0.476], ["C", 0.3333, 0.5, 0.476], ["C", 0.5, 0.8333, 0.476], ["C", 0.5, 0.3333, 0.476], ["C", 0.6667, 0.6667, 0.476], ["C", 0.8333, 0.0, 0.476], ["C", 0.6667, 0.1667, 0.476], ["C", 0.8333, 0.5, 0.476], ["C", 0.0, 0.8333, 0.476], ["C", 0.0, 0.3333, 0.476], ["Si", 0.1667, 0.6667, 0.4346], ["Si", 0.3333, 0.0, 0.4346], ["Si", 0.1667, 0.1667, 0.4346], ["Si", 0.3333, 0.5, 0.4346], ["Si", 0.5, 0.8333, 0.4346], ["Si", 0.5, 0.3333, 0.4346], ["Si", 0.6667, 0.6667, 0.4346], ["Si", 0.8333, 0.0, 0.4346], ["Si", 0.6667, 0.1667, 0.4346], ["Si", 0.8333, 0.5, 0.4346], ["Si", 0.0, 0.8333, 0.4346], ["Si", 0.0, 0.3333, 0.4346], ["C", 1.0, 0.5, 0.421], ["C", 0.1667, 0.8333, 0.421], ["C", 0.0, 0.0, 0.421], ["C", 0.1667, 0.3333, 0.421], ["C", 0.3333, 0.6667, 0.421], ["C", 0.3333, 0.1667, 0.421], ["C", 0.5, 0.5, 0.421], ["C", 0.6667, 0.8333, 0.421], ["C", 0.5, 1.0, 0.421], ["C", 0.6667, 0.3333, 0.421], ["C", 0.8333, 0.6667, 0.421], ["C", 0.8333, 0.1667, 0.421], ["Si", 1.0, 0.5, 0.3795], ["Si", 0.1667, 0.8333, 0.3795], ["Si", 0.0, 0.0, 0.3795], ["Si", 0.1667, 0.3333, 0.3795], ["Si", 0.3333, 0.6667, 0.3795], ["Si", 0.3333, 0.1667, 0.3795], ["Si", 0.5, 0.5, 0.3795], ["Si", 0.6667, 0.8333, 0.3795], ["Si", 0.5, 1.0, 0.3795], ["Si", 0.6667, 0.3333, 0.3795], ["Si", 0.8333, 0.6667, 0.3795], ["Si", 0.8333, 0.1667, 0.3795], ["C", 0.1667, 0.6667, 0.3657], ["C", 0.3333, 0.0, 0.3657], ["C", 0.1667, 0.1667, 0.3657], ["C", 0.3333, 0.5, 0.3657], ["C", 0.5, 0.8333, 0.3657], ["C", 0.5, 0.3333, 0.3657], ["C", 0.6667, 0.6667, 0.3657], ["C", 0.8333, 0.0, 0.3657], ["C", 0.6667, 0.1667, 0.3657], ["C", 0.8333, 0.5, 0.3657], ["C", 0.0, 0.8333, 0.3657], ["C", 0.0, 0.3333, 0.3657], ["H", 0.1667, 0.6667, 0.3423], ["H", 0.3333, 0.0, 0.3423], ["H", 0.1667, 0.1667, 0.3423], ["H", 0.3333, 0.5, 0.3423], ["H", 0.5, 0.8333, 0.3423], ["H", 0.5, 0.3333, 0.3423], ["H", 0.6667, 0.6667, 0.3423], ["H", 0.8333, 0.0, 0.3423], ["H", 0.6667, 0.1667, 0.3423], ["H", 0.8333, 0.5, 0.3423], ["H", 0.0, 0.8333, 0.3423], ["H", 0.0, 0.3333, 0.3423], ["Si", 0.0046, 0.5016, 0.0001], ["Si", 0.1668, 0.8333, 0.9984], ["Si", 0.0064, 0.0013, 0.0003], ["Si", 0.1714, 0.3354, 0.0008], ["Si", 0.3338, 0.6634, 0.0016], ["Si", 0.3398, 0.1671, 0.9989], ["Si", 0.5088, 0.5039, 0.9984], ["Si", 0.6703, 0.832, 0.9999], ["Si", 0.5018, 0.9966, 0.9982], ["Si", 0.6709, 0.3339, 0.9988], ["Si", 0.8339, 0.6663, 0.0019], ["Si", 0.8341, 0.1634, 0.9988], ["C", 0.1686, 0.6681, 0.0141], ["C", 0.3354, 0.9979, 0.013], ["C", 0.1726, 0.1693, 0.0137], ["C", 0.3388, 0.4992, 0.0139], ["C", 0.5026, 0.8322, 0.0133], ["C", 0.5044, 0.3357, 0.0129], ["C", 0.6686, 0.6674, 0.0148], ["C", 0.8362, 0.9986, 0.0136], ["C", 0.6677, 0.1645, 0.013], ["C", 0.8374, 0.4997, 0.0137], ["C", 0.0025, 0.8334, 0.0142], ["C", 0.002, 0.3333, 0.0135], ["Si", 0.1667, 0.6673, 0.0551], ["Si", 0.3338, 0.9995, 0.0544], ["Si", 0.168, 0.1673, 0.055], ["Si", 0.3347, 0.4995, 0.0551], ["Si", 0.5007, 0.8337, 0.0548], ["Si", 0.5006, 0.3338, 0.0544], ["Si", 0.6665, 0.6667, 0.0554], ["Si", 0.8336, 0.9996, 0.0548], ["Si", 0.6664, 0.1661, 0.0544], ["Si", 0.834, 0.4995, 0.055], ["Si", 0.0008, 0.8336, 0.0552], ["Si", 0.9999, 0.3332, 0.0549], ["C", 0.1667, 0.5, 0.0688], ["C", 0.3333, 0.8333, 0.0688], ["C", 0.1667, 1.0, 0.0688], ["C", 0.3333, 0.3333, 0.0688], ["C", 0.5, 0.6667, 0.0688], ["C", 0.5, 0.1667, 0.0688], ["C", 0.6667, 0.5, 0.0688], ["C", 0.8333, 0.8333, 0.0688], ["C", 0.6667, 1.0, 0.0688], ["C", 0.8333, 0.3333, 0.0688], ["C", 0.0, 0.6667, 0.0688], ["C", 0.0, 0.1667, 0.0688], ["Si", 0.1667, 0.5, 0.1103], ["Si", 0.3333, 0.8333, 0.1103], ["Si", 0.1667, 1.0, 0.1103], ["Si", 0.3333, 0.3333, 0.1103], ["Si", 0.5, 0.6667, 0.1103], ["Si", 0.5, 0.1667, 0.1103], ["Si", 0.6667, 0.5, 0.1103], ["Si", 0.8333, 0.8333, 0.1103], ["Si", 0.6667, 1.0, 0.1103], ["Si", 0.8333, 0.3333, 0.1103], ["Si", 0.0, 0.6667, 0.1103], ["Si", 0.0, 0.1667, 0.1103], ["C", 0.1667, 0.6667, 0.1241], ["C", 0.3333, 0.0, 0.1241], ["C", 0.1667, 0.1667, 0.1241], ["C", 0.3333, 0.5, 0.1241], ["C", 0.5, 0.8333, 0.1241], ["C", 0.5, 0.3333, 0.1241], ["C", 0.6667, 0.6667, 0.1241], ["C", 0.8333, 0.0, 0.1241], ["C", 0.6667, 0.1667, 0.1241], ["C", 0.8333, 0.5, 0.1241], ["C", 0.0, 0.8333, 0.1241], ["C", 0.0, 0.3333, 0.1241], ["Si", 0.1667, 0.6667, 0.1654], ["Si", 0.3333, 0.0, 0.1654], ["Si", 0.1667, 0.1667, 0.1654], ["Si", 0.3333, 0.5, 0.1654], ["Si", 0.5, 0.8333, 0.1654], ["Si", 0.5, 0.3333, 0.1654], ["Si", 0.6667, 0.6667, 0.1654], ["Si", 0.8333, 0.0, 0.1654], ["Si", 0.6667, 0.1667, 0.1654], ["Si", 0.8333, 0.5, 0.1654], ["Si", 0.0, 0.8333, 0.1654], ["Si", 0.0, 0.3333, 0.1654], ["C", 1.0, 0.5, 0.1791], ["C", 0.1667, 0.8333, 0.1791], ["C", 0.0, 0.0, 0.1791], ["C", 0.1667, 0.3333, 0.1791], ["C", 0.3333, 0.6667, 0.1791], ["C", 0.3333, 0.1667, 0.1791], ["C", 0.5, 0.5, 0.1791], ["C", 0.6667, 0.8333, 0.1791], ["C", 0.5, 1.0, 0.1791], ["C", 0.6667, 0.3333, 0.1791], ["C", 0.8333, 0.6667, 0.1791], ["C", 0.8333, 0.1667, 0.1791], ["Si", 1.0, 0.5, 0.2205], ["Si", 0.1667, 0.8333, 0.2205], ["Si", 0.0, 0.0, 0.2205], ["Si", 0.1667, 0.3333, 0.2205], ["Si", 0.3333, 0.6667, 0.2205], ["Si", 0.3333, 0.1667, 0.2205], ["Si", 0.5, 0.5, 0.2205], ["Si", 0.6667, 0.8333, 0.2205], ["Si", 0.5, 1.0, 0.2205], ["Si", 0.6667, 0.3333, 0.2205], ["Si", 0.8333, 0.6667, 0.2205], ["Si", 0.8333, 0.1667, 0.2205], ["C", 0.1667, 0.6667, 0.2343], ["C", 0.3333, 0.0, 0.2343], ["C", 0.1667, 0.1667, 0.2343], ["C", 0.3333, 0.5, 0.2343], ["C", 0.5, 0.8333, 0.2343], ["C", 0.5, 0.3333, 0.2343], ["C", 0.6667, 0.6667, 0.2343], ["C", 0.8333, 0.0, 0.2343], ["C", 0.6667, 0.1667, 0.2343], ["C", 0.8333, 0.5, 0.2343], ["C", 0.0, 0.8333, 0.2343], ["C", 0.0, 0.3333, 0.2343], ["H", 0.1667, 0.6667, 0.2578], ["H", 0.3333, 0.0, 0.2578], ["H", 0.1667, 0.1667, 0.2578], ["H", 0.3333, 0.5, 0.2578], ["H", 0.5, 0.8333, 0.2578], ["H", 0.5, 0.3333, 0.2578], ["H", 0.6667, 0.6667, 0.2578], ["H", 0.8333, 0.0, 0.2578], ["H", 0.6667, 0.1667, 0.2578], ["H", 0.8333, 0.5, 0.2578], ["H", 0.0, 0.8333, 0.2578], ["H", 0.0, 0.3333, 0.2578], ["Sc", 0.4562, 0.7863, 0.9327], ["Sc", 0.8337, 0.2271, 0.7151], ["Ge", 0.7515, 0.4248, 0.7755], ["O", 0.3485, 0.1595, 0.9637], ["O", 0.0282, 0.0156, 0.9652], ["Ge", 0.5062, 0.0412, 0.6761], ["Sc", 0.2031, 0.718, 0.8845], ["O", 0.2315, 0.9426, 0.7958], ["Ge", 0.7761, 0.7529, 0.7747], ["O", 0.1504, 0.0379, 0.7008], ["O", 0.342, 0.916, 0.6894], ["O", 0.4861, 0.7684, 0.7328], ["O", 0.0244, 0.7255, 0.834], ["O", 0.419, 0.8736, 0.8997], ["Sc", 0.5931, 0.6741, 0.8657], ["O", 0.0364, 0.3394, 0.9191], ["O", 0.4671, 0.6269, 0.6785], ["O", 0.5049, 0.5141, 0.6342], ["O", 0.774, 0.0204, 0.7374], ["O", 0.3915, 0.1197, 0.7562], ["O", 0.3862, 0.1063, 0.9094], ["Sc", 0.1603, 0.0088, 0.7614], ["O", 0.1156, 0.1309, 0.7926], ["O", 0.7254, 0.5686, 0.7813], ["O", 0.6689, 0.8253, 0.6359], ["O", 0.913, 0.4565, 0.7924], ["O", 0.1073, 0.8329, 0.9051], ["O", 0.5298, 0.525, 0.9625], ["O", 0.0052, 0.9773, 0.8462], ["O", 0.7373, 0.8345, 0.6875], ["O", 0.241, 0.3249, 0.8507], ["Sc", 0.8369, 0.5185, 0.6618], ["Sc", 0.8427, 0.0268, 0.661], ["O", 0.9794, 0.1782, 0.6925], ["Sc", 0.4372, 0.727, 0.7804], ["O", 0.312, 0.8664, 0.849], ["Sc", 0.9586, 0.8739, 0.8867], ["Sc", 0.454, 0.1057, 0.8058], ["O", 0.4567, 0.3878, 0.7403], ["Ge", 0.1978, 0.7952, 0.8187], ["O", 0.5665, 0.6959, 0.9127], ["Sc", 0.9712, 0.6698, 0.9344], ["O", 0.6589, 0.3521, 0.6373], ["O", 0.1877, 0.369, 0.6378], ["Ge", 0.644, 0.6733, 0.6602], ["O", 0.8364, 0.0989, 0.8055], ["Ge", 0.0634, 0.5742, 0.7032], ["O", 0.8222, 0.7276, 0.9178], ["O", 0.2305, 0.6791, 0.7964], ["O", 0.6476, 0.2826, 0.7991], ["Ge", 0.1544, 0.4886, 0.9429], ["O", 0.3204, 0.6453, 0.9663], ["O", 0.1698, 0.8476, 0.6338], ["Ge", 0.2905, 0.5257, 0.6604], ["Ge", 0.41, 0.3235, 0.8434], ["Ge", 0.5054, 0.2573, 0.7323], ["O", 0.257, 0.616, 0.9163], ["Ge", 0.6735, 0.678, 0.9421], ["O", 0.5062, 0.0221, 0.6378], ["Sc", 0.5514, 0.1717, 0.9371], ["O", 0.6734, 0.3342, 0.9638], ["O", 0.6945, 0.3298, 0.741], ["O", 0.6703, 0.0675, 0.6889], ["O", 0.6766, 0.6994, 0.7398], ["O", 0.0203, 0.5148, 0.9635], ["Ge", 0.2475, 0.4916, 0.8347], ["Sc", 0.8173, 0.272, 0.8208], ["Sc", 0.9436, 0.1097, 0.7653], ["O", 0.5308, 0.4647, 0.8641], ["O", 0.0554, 0.0582, 0.9096], ["Sc", 0.4317, 0.5499, 0.7219], ["O", 0.6243, 0.1033, 0.8368], ["Sc", 0.4838, 0.0554, 0.8754], ["O", 0.9306, 0.2688, 0.8543], ["O", 0.6582, 0.8125, 0.7903], ["O", 0.8397, 0.1524, 0.9638], ["Sc", 0.2041, 0.0173, 0.9326], ["O", 0.8279, 0.1621, 0.6354], ["O", 0.1662, 0.5585, 0.8567], ["O", 0.1522, 0.1994, 0.742], ["O", 0.9597, 0.2955, 0.7508], ["O", 0.654, 0.5323, 0.6805], ["O", 0.895, 0.4163, 0.6948], ["O", 0.417, 0.3193, 0.8049], ["O", 0.8197, 0.6598, 0.9666], ["Sc", 0.1604, 0.8967, 0.6734], ["O", 0.1372, 0.3793, 0.805], ["Sc", 0.0409, 0.1681, 0.8327], ["O", 0.1498, 0.8297, 0.9627], ["Ge", 0.6506, 0.9584, 0.8187], ["O", 0.4072, 0.1586, 0.8474], ["O", 0.9883, 0.002, 0.6377], ["Sc", 0.8913, 0.3439, 0.8922], ["O", 0.5053, 0.9339, 0.795], ["O", 0.2018, 0.5368, 0.6925], ["O", 0.3431, 0.1802, 0.6369], ["O", 0.4257, 0.6087, 0.8242], ["O", 0.0193, 0.692, 0.6851], ["Ge", 0.9041, 0.7991, 0.8257], ["Sc", 0.2886, 0.333, 0.7763], ["O", 0.6503, 0.8716, 0.8503], ["Sc", 0.0967, 0.4956, 0.7703], ["O", 0.6639, 0.8196, 0.9635], ["Ge", 0.1481, 0.1984, 0.7027], ["O", 0.1678, 0.3448, 0.9642], ["O", 0.7977, 0.7236, 0.8584], ["O", 0.6764, 0.2025, 0.901], ["O", 0.3111, 0.5219, 0.7592], ["O", 0.8098, 0.6728, 0.6365], ["O", 0.9718, 0.5494, 0.9021], ["O", 0.9805, 0.5093, 0.6356], ["O", 0.9399, 0.8999, 0.7593], ["O", 0.5023, 0.9852, 0.9622], ["Ge", 0.67, 0.8477, 0.7228], ["O", 0.3228, 0.6651, 0.6355], ["Sc", 0.9973, 0.155, 0.9397], ["Sc", 0.4803, 0.3408, 0.6622], ["O", 0.5093, 0.2122, 0.6941], ["O", 0.0895, 0.6201, 0.7395], ["O", 0.3064, 0.3545, 0.6891]]}, "structure_after_r2scan": {"lattice_angstrom": [[9.228, 5.328, 0.0], [-9.228, 5.328, 0.0], [0.0, 0.0, 45.671]], "sites_fractional": [["Si", 0.9954, 0.502, 0.6008], ["Si", 0.1648, 0.8359, 0.5999], ["Si", 0.9971, 0.0011, 0.602], ["Si", 0.1688, 0.3408, 0.6011], ["Si", 0.3295, 0.6703, 0.599], ["Si", 0.3312, 0.167, 0.6008], ["Si", 0.4997, 0.5013, 0.5973], ["Si", 0.6636, 0.831, 0.5994], ["Si", 0.4996, 0.0057, 0.6019], ["Si", 0.6635, 0.3351, 0.6008], ["Si", 0.8292, 0.6687, 0.6005], ["Si", 0.8318, 0.1675, 0.6006], ["C", 0.1623, 0.667, 0.5858], ["C", 0.3326, 0.0014, 0.5864], ["C", 0.1637, 0.169, 0.5877], ["C", 0.3325, 0.5035, 0.5856], ["C", 0.4982, 0.837, 0.5872], ["C", 0.4966, 0.3322, 0.5856], ["C", 0.6649, 0.6675, 0.5849], ["C", 0.8299, 0.9987, 0.5862], ["C", 0.6649, 0.1688, 0.5868], ["C", 0.8288, 0.5014, 0.5863], ["C", 0.996, 0.8343, 0.5866], ["C", 0.9992, 0.3348, 0.587], ["Si", 0.1659, 0.6669, 0.545], ["Si", 0.3341, 0.0008, 0.5454], ["Si", 0.1662, 0.1673, 0.5459], ["Si", 0.333, 0.5006, 0.5447], ["Si", 0.5002, 0.835, 0.5454], ["Si", 0.4999, 0.3329, 0.5448], ["Si", 0.6674, 0.6674, 0.5444], ["Si", 0.8334, 0.0, 0.5453], ["Si", 0.6665, 0.1674, 0.5455], ["Si", 0.8329, 0.5006, 0.5453], ["Si", 0.9994, 0.8338, 0.5454], ["Si", 0.0004, 0.3339, 0.5456], ["C", 0.1667, 0.5, 0.5312], ["C", 0.3333, 0.8333, 0.5312], ["C", 0.1667, 1.0, 0.5312], ["C", 0.3333, 0.3333, 0.5312], ["C", 0.5, 0.6667, 0.5312], ["C", 0.5, 0.1667, 0.5312], ["C", 0.6667, 0.5, 0.5312], ["C", 0.8333, 0.8333, 0.5312], ["C", 0.6667, 1.0, 0.5312], ["C", 0.8333, 0.3333, 0.5312], ["C", 0.0, 0.6667, 0.5312], ["C", 0.0, 0.1667, 0.5312], ["Si", 0.1667, 0.5, 0.4898], ["Si", 0.3333, 0.8333, 0.4898], ["Si", 0.1667, 1.0, 0.4898], ["Si", 0.3333, 0.3333, 0.4898], ["Si", 0.5, 0.6667, 0.4898], ["Si", 0.5, 0.1667, 0.4898], ["Si", 0.6667, 0.5, 0.4898], ["Si", 0.8333, 0.8333, 0.4898], ["Si", 0.6667, 1.0, 0.4898], ["Si", 0.8333, 0.3333, 0.4898], ["Si", 0.0, 0.6667, 0.4898], ["Si", 0.0, 0.1667, 0.4898], ["C", 0.1667, 0.6667, 0.476], ["C", 0.3333, 0.0, 0.476], ["C", 0.1667, 0.1667, 0.476], ["C", 0.3333, 0.5, 0.476], ["C", 0.5, 0.8333, 0.476], ["C", 0.5, 0.3333, 0.476], ["C", 0.6667, 0.6667, 0.476], ["C", 0.8333, 0.0, 0.476], ["C", 0.6667, 0.1667, 0.476], ["C", 0.8333, 0.5, 0.476], ["C", 0.0, 0.8333, 0.476], ["C", 0.0, 0.3333, 0.476], ["Si", 0.1667, 0.6667, 0.4346], ["Si", 0.3333, 0.0, 0.4346], ["Si", 0.1667, 0.1667, 0.4346], ["Si", 0.3333, 0.5, 0.4346], ["Si", 0.5, 0.8333, 0.4346], ["Si", 0.5, 0.3333, 0.4346], ["Si", 0.6667, 0.6667, 0.4346], ["Si", 0.8333, 0.0, 0.4346], ["Si", 0.6667, 0.1667, 0.4346], ["Si", 0.8333, 0.5, 0.4346], ["Si", 0.0, 0.8333, 0.4346], ["Si", 0.0, 0.3333, 0.4346], ["C", 1.0, 0.5, 0.421], ["C", 0.1667, 0.8333, 0.421], ["C", 0.0, 0.0, 0.421], ["C", 0.1667, 0.3333, 0.421], ["C", 0.3333, 0.6667, 0.421], ["C", 0.3333, 0.1667, 0.421], ["C", 0.5, 0.5, 0.421], ["C", 0.6667, 0.8333, 0.421], ["C", 0.5, 1.0, 0.421], ["C", 0.6667, 0.3333, 0.421], ["C", 0.8333, 0.6667, 0.421], ["C", 0.8333, 0.1667, 0.421], ["Si", 1.0, 0.5, 0.3795], ["Si", 0.1667, 0.8333, 0.3795], ["Si", 0.0, 0.0, 0.3795], ["Si", 0.1667, 0.3333, 0.3795], ["Si", 0.3333, 0.6667, 0.3795], ["Si", 0.3333, 0.1667, 0.3795], ["Si", 0.5, 0.5, 0.3795], ["Si", 0.6667, 0.8333, 0.3795], ["Si", 0.5, 1.0, 0.3795], ["Si", 0.6667, 0.3333, 0.3795], ["Si", 0.8333, 0.6667, 0.3795], ["Si", 0.8333, 0.1667, 0.3795], ["C", 0.1667, 0.6667, 0.3657], ["C", 0.3333, 0.0, 0.3657], ["C", 0.1667, 0.1667, 0.3657], ["C", 0.3333, 0.5, 0.3657], ["C", 0.5, 0.8333, 0.3657], ["C", 0.5, 0.3333, 0.3657], ["C", 0.6667, 0.6667, 0.3657], ["C", 0.8333, 0.0, 0.3657], ["C", 0.6667, 0.1667, 0.3657], ["C", 0.8333, 0.5, 0.3657], ["C", 0.0, 0.8333, 0.3657], ["C", 0.0, 0.3333, 0.3657], ["H", 0.1667, 0.6667, 0.3423], ["H", 0.3333, 0.0, 0.3423], ["H", 0.1667, 0.1667, 0.3423], ["H", 0.3333, 0.5, 0.3423], ["H", 0.5, 0.8333, 0.3423], ["H", 0.5, 0.3333, 0.3423], ["H", 0.6667, 0.6667, 0.3423], ["H", 0.8333, 0.0, 0.3423], ["H", 0.6667, 0.1667, 0.3423], ["H", 0.8333, 0.5, 0.3423], ["H", 0.0, 0.8333, 0.3423], ["H", 0.0, 0.3333, 0.3423], ["Si", 0.0031, 0.4999, 0.0005], ["Si", 0.1655, 0.8306, 0.9988], ["Si", 0.006, 0.9997, 0.0006], ["Si", 0.1704, 0.3332, 0.0013], ["Si", 0.3327, 0.6604, 0.0021], ["Si", 0.3388, 0.1652, 0.9993], ["Si", 0.5068, 0.5006, 0.9995], ["Si", 0.6696, 0.8311, 0.0005], ["Si", 0.5, 0.994, 0.9987], ["Si", 0.6703, 0.3331, 0.9989], ["Si", 0.8335, 0.6658, 0.0017], ["Si", 0.834, 0.1623, 0.9989], ["C", 0.1677, 0.6659, 0.0141], ["C", 0.334, 0.9958, 0.0131], ["C", 0.1718, 0.1674, 0.0138], ["C", 0.3375, 0.4968, 0.0144], ["C", 0.5014, 0.8299, 0.0134], ["C", 0.5032, 0.3328, 0.0133], ["C", 0.6683, 0.666, 0.0149], ["C", 0.8359, 0.9976, 0.0136], ["C", 0.6669, 0.1631, 0.0127], ["C", 0.8364, 0.4991, 0.0135], ["C", 0.0014, 0.8316, 0.0142], ["C", 0.0009, 0.3318, 0.0135], ["Si", 0.1667, 0.6672, 0.0552], ["Si", 0.3335, 0.9992, 0.0545], ["Si", 0.1682, 0.1672, 0.055], ["Si", 0.3345, 0.4991, 0.0554], ["Si", 0.5005, 0.8333, 0.055], ["Si", 0.5005, 0.3334, 0.0546], ["Si", 0.6669, 0.6667, 0.0555], ["Si", 0.8338, 0.9996, 0.0549], ["Si", 0.6665, 0.166, 0.0543], ["Si", 0.834, 0.4997, 0.055], ["Si", 0.0006, 0.8333, 0.0551], ["Si", 0.9998, 0.3331, 0.0549], ["C", 0.1667, 0.5, 0.0688], ["C", 0.3333, 0.8333, 0.0688], ["C", 0.1667, 1.0, 0.0688], ["C", 0.3333, 0.3333, 0.0688], ["C", 0.5, 0.6667, 0.0688], ["C", 0.5, 0.1667, 0.0688], ["C", 0.6667, 0.5, 0.0688], ["C", 0.8333, 0.8333, 0.0688], ["C", 0.6667, 1.0, 0.0688], ["C", 0.8333, 0.3333, 0.0688], ["C", 0.0, 0.6667, 0.0688], ["C", 0.0, 0.1667, 0.0688], ["Si", 0.1667, 0.5, 0.1103], ["Si", 0.3333, 0.8333, 0.1103], ["Si", 0.1667, 1.0, 0.1103], ["Si", 0.3333, 0.3333, 0.1103], ["Si", 0.5, 0.6667, 0.1103], ["Si", 0.5, 0.1667, 0.1103], ["Si", 0.6667, 0.5, 0.1103], ["Si", 0.8333, 0.8333, 0.1103], ["Si", 0.6667, 1.0, 0.1103], ["Si", 0.8333, 0.3333, 0.1103], ["Si", 0.0, 0.6667, 0.1103], ["Si", 0.0, 0.1667, 0.1103], ["C", 0.1667, 0.6667, 0.1241], ["C", 0.3333, 0.0, 0.1241], ["C", 0.1667, 0.1667, 0.1241], ["C", 0.3333, 0.5, 0.1241], ["C", 0.5, 0.8333, 0.1241], ["C", 0.5, 0.3333, 0.1241], ["C", 0.6667, 0.6667, 0.1241], ["C", 0.8333, 0.0, 0.1241], ["C", 0.6667, 0.1667, 0.1241], ["C", 0.8333, 0.5, 0.1241], ["C", 0.0, 0.8333, 0.1241], ["C", 0.0, 0.3333, 0.1241], ["Si", 0.1667, 0.6667, 0.1654], ["Si", 0.3333, 0.0, 0.1654], ["Si", 0.1667, 0.1667, 0.1654], ["Si", 0.3333, 0.5, 0.1654], ["Si", 0.5, 0.8333, 0.1654], ["Si", 0.5, 0.3333, 0.1654], ["Si", 0.6667, 0.6667, 0.1654], ["Si", 0.8333, 0.0, 0.1654], ["Si", 0.6667, 0.1667, 0.1654], ["Si", 0.8333, 0.5, 0.1654], ["Si", 0.0, 0.8333, 0.1654], ["Si", 0.0, 0.3333, 0.1654], ["C", 1.0, 0.5, 0.1791], ["C", 0.1667, 0.8333, 0.1791], ["C", 0.0, 0.0, 0.1791], ["C", 0.1667, 0.3333, 0.1791], ["C", 0.3333, 0.6667, 0.1791], ["C", 0.3333, 0.1667, 0.1791], ["C", 0.5, 0.5, 0.1791], ["C", 0.6667, 0.8333, 0.1791], ["C", 0.5, 1.0, 0.1791], ["C", 0.6667, 0.3333, 0.1791], ["C", 0.8333, 0.6667, 0.1791], ["C", 0.8333, 0.1667, 0.1791], ["Si", 1.0, 0.5, 0.2205], ["Si", 0.1667, 0.8333, 0.2205], ["Si", 0.0, 0.0, 0.2205], ["Si", 0.1667, 0.3333, 0.2205], ["Si", 0.3333, 0.6667, 0.2205], ["Si", 0.3333, 0.1667, 0.2205], ["Si", 0.5, 0.5, 0.2205], ["Si", 0.6667, 0.8333, 0.2205], ["Si", 0.5, 1.0, 0.2205], ["Si", 0.6667, 0.3333, 0.2205], ["Si", 0.8333, 0.6667, 0.2205], ["Si", 0.8333, 0.1667, 0.2205], ["C", 0.1667, 0.6667, 0.2343], ["C", 0.3333, 0.0, 0.2343], ["C", 0.1667, 0.1667, 0.2343], ["C", 0.3333, 0.5, 0.2343], ["C", 0.5, 0.8333, 0.2343], ["C", 0.5, 0.3333, 0.2343], ["C", 0.6667, 0.6667, 0.2343], ["C", 0.8333, 0.0, 0.2343], ["C", 0.6667, 0.1667, 0.2343], ["C", 0.8333, 0.5, 0.2343], ["C", 0.0, 0.8333, 0.2343], ["C", 0.0, 0.3333, 0.2343], ["H", 0.1667, 0.6667, 0.2578], ["H", 0.3333, 0.0, 0.2578], ["H", 0.1667, 0.1667, 0.2578], ["H", 0.3333, 0.5, 0.2578], ["H", 0.5, 0.8333, 0.2578], ["H", 0.5, 0.3333, 0.2578], ["H", 0.6667, 0.6667, 0.2578], ["H", 0.8333, 0.0, 0.2578], ["H", 0.6667, 0.1667, 0.2578], ["H", 0.8333, 0.5, 0.2578], ["H", 0.0, 0.8333, 0.2578], ["H", 0.0, 0.3333, 0.2578], ["Sc", 0.449, 0.7811, 0.9342], ["Sc", 0.8303, 0.1936, 0.716], ["Ge", 0.737, 0.3959, 0.7774], ["O", 0.348, 0.1565, 0.9639], ["O", 0.0282, 0.0124, 0.9653], ["Ge", 0.5073, 0.0309, 0.676], ["Sc", 0.2106, 0.7139, 0.8831], ["O", 0.2456, 0.9253, 0.7941], ["Ge", 0.7748, 0.7181, 0.7758], ["O", 0.1285, 0.9912, 0.7049], ["O", 0.3458, 0.8982, 0.6894], ["O", 0.5059, 0.7143, 0.7341], ["O", 0.0405, 0.6996, 0.8325], ["O", 0.4173, 0.8604, 0.8989], ["Sc", 0.6239, 0.6581, 0.875], ["O", 0.0372, 0.3355, 0.9195], ["O", 0.4543, 0.5982, 0.6766], ["O", 0.5068, 0.5044, 0.6331], ["O", 0.7833, 0.9827, 0.7371], ["O", 0.3838, 0.1079, 0.7525], ["O", 0.3792, 0.0899, 0.9107], ["Sc", 0.1669, 0.9933, 0.761], ["O", 0.1267, 0.1325, 0.7945], ["O", 0.7081, 0.5365, 0.7876], ["O", 0.6632, 0.8137, 0.6355], ["O", 0.9046, 0.4438, 0.7928], ["O", 0.1036, 0.8203, 0.9056], ["O", 0.5276, 0.5174, 0.9637], ["O", 0.0097, 0.9488, 0.8454], ["O", 0.7337, 0.8083, 0.6858], ["O", 0.2393, 0.3014, 0.8483], ["Sc", 0.8268, 0.4947, 0.662], ["Sc", 0.8315, 0.0097, 0.6605], ["O", 0.9742, 0.1503, 0.6929], ["Sc", 0.4369, 0.6881, 0.7792], ["O", 0.3218, 0.8661, 0.8471], ["Sc", 0.9615, 0.8654, 0.8881], ["Sc", 0.4561, 0.0799, 0.8104], ["O", 0.4556, 0.3829, 0.7398], ["Ge", 0.2146, 0.778, 0.8166], ["O", 0.5507, 0.679, 0.916], ["Sc", 0.9673, 0.6544, 0.9342], ["O", 0.655, 0.3403, 0.6366], ["O", 0.1893, 0.3673, 0.6372], ["Ge", 0.6421, 0.6553, 0.6588], ["O", 0.8319, 0.0609, 0.8089], ["Ge", 0.0486, 0.5417, 0.7035], ["O", 0.7998, 0.7106, 0.9152], ["O", 0.2326, 0.6515, 0.7955], ["O", 0.6519, 0.2374, 0.798], ["Ge", 0.1517, 0.4827, 0.944], ["O", 0.3179, 0.6368, 0.9667], ["O", 0.1635, 0.8413, 0.6344], ["Ge", 0.2848, 0.5282, 0.6578], ["Ge", 0.4138, 0.3108, 0.8415], ["Ge", 0.5028, 0.2504, 0.7307], ["O", 0.2438, 0.6171, 0.9179], ["Ge", 0.6683, 0.6716, 0.9443], ["O", 0.5039, 0.0155, 0.6376], ["Sc", 0.5423, 0.1676, 0.9392], ["O", 0.6741, 0.3351, 0.9638], ["O", 0.6883, 0.3232, 0.7411], ["O", 0.6688, 0.0499, 0.6886], ["O", 0.7455, 0.6892, 0.7377], ["O", 0.0161, 0.5099, 0.9635], ["Ge", 0.2315, 0.4581, 0.8318], ["Sc", 0.8354, 0.255, 0.8203], ["Sc", 0.941, 0.0831, 0.7683], ["O", 0.525, 0.4602, 0.8615], ["O", 0.0512, 0.0494, 0.9096], ["Sc", 0.3802, 0.5041, 0.718], ["O", 0.6269, 0.0751, 0.8398], ["Sc", 0.4898, 0.0487, 0.8781], ["O", 0.9229, 0.2471, 0.8577], ["O", 0.6535, 0.768, 0.7902], ["O", 0.8408, 0.1514, 0.9637], ["Sc", 0.1997, 0.0067, 0.9343], ["O", 0.8253, 0.1534, 0.6354], ["O", 0.2159, 0.5668, 0.8565], ["O", 0.1429, 0.1713, 0.7433], ["O", 0.9392, 0.2606, 0.7536], ["O", 0.6493, 0.5137, 0.6797], ["O", 0.886, 0.3826, 0.6944], ["O", 0.4251, 0.2792, 0.8038], ["O", 0.821, 0.6635, 0.9658], ["Sc", 0.1576, 0.8674, 0.6753], ["O", 0.0762, 0.3447, 0.8097], ["Sc", 0.0374, 0.1416, 0.8342], ["O", 0.1477, 0.8234, 0.9629], ["Ge", 0.6448, 0.9302, 0.8227], ["O", 0.4225, 0.1557, 0.8502], ["O", 0.9834, 0.9965, 0.6373], ["Sc", 0.8808, 0.3277, 0.8939], ["O", 0.5031, 0.8928, 0.7976], ["O", 0.1969, 0.5178, 0.6917], ["O", 0.3383, 0.1727, 0.636], ["O", 0.3789, 0.5106, 0.808], ["O", 0.0127, 0.6633, 0.685], ["Ge", 0.9193, 0.7686, 0.8282], ["Sc", 0.3038, 0.3221, 0.7765], ["O", 0.639, 0.8205, 0.851], ["Sc", 0.0813, 0.467, 0.7706], ["O", 0.6634, 0.8184, 0.964], ["Ge", 0.1359, 0.1579, 0.7041], ["O", 0.167, 0.34, 0.9646], ["O", 0.8166, 0.6929, 0.8601], ["O", 0.6687, 0.1891, 0.9034], ["O", 0.2758, 0.4821, 0.7555], ["O", 0.8067, 0.661, 0.6366], ["O", 0.9583, 0.5348, 0.9012], ["O", 0.9794, 0.5004, 0.6356], ["O", 0.9509, 0.8774, 0.7717], ["O", 0.4975, 0.9802, 0.9625], ["Ge", 0.6899, 0.8059, 0.7232], ["O", 0.3221, 0.6713, 0.6348], ["Sc", 0.9973, 0.1514, 0.9403], ["Sc", 0.4701, 0.3278, 0.662], ["O", 0.5098, 0.2, 0.6927], ["O", 0.0756, 0.5902, 0.7394], ["O", 0.2944, 0.3079, 0.6903]]}, "definitions": "The barrier for holes is the channel's valence edge less the insulator's, and that for electrons is the insulator's conduction edge less the channel's. By our own rule, the glass's valence edge passes over one filled level for every 20 anions, which in oxides usually puts it 0.2 to 0.7 eV under the highest, and with nitrogen can put it further. Its conduction edge passes over up to as many empty levels that are spread over fewer than ten atoms.", "run_times": ["r²SCAN and HSE06 on the channel's crystal (8 atoms): 8 s on 16 vCPUs (Intel Xeon).", "melt, quench and vibrations of the glass with PET-MAD, 6 runs (108 atoms): 960 to 2,098 s each on 4 vCPUs (AMD EPYC, Intel Xeon).", "r²SCAN relaxation of the glass in the DFT code, 6 runs (108 atoms): 182 to 1,294 s each on 16 vCPUs (Intel Xeon).", "levels of the glass in the DFT code, once with HSE06 and twice with dielectric-dependent PBE0, 6 runs (108 atoms): 480 to 925 s each on 16 vCPUs (Intel Xeon).", "melt and quench of the insulator on the channel with PET-MAD, 10 runs (288 atoms): 1,098 to 3,209 s each on 16 vCPUs (AMD EPYC).", "r²SCAN relaxation of the stack in the DFT code, 10 runs (384 atoms): 217 to 687 s each on 16 vCPUs (Intel Xeon)."]}